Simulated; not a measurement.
{"formula": "SrNiZn3", "space_group": "Cmcm", "property": "optical response and colour of a metal", "method": {"name": "r²SCAN", "program": "dft", "known_error": "In our tests on 21 metals, its reflectance near 633 nm missed the measured one by 4 percentage points in the median, but by 19 to 28 in copper, TiN and AuAl₂, and in an earlier test by 38 in VN."}, "notes": ["The spectrum is that of independent particles, without local fields or spin–orbit coupling. The free electrons' damping isn't calculated, but taken as 0.1 eV. The transitions between bands are smeared by 0.1 eV, and their lifetimes, which would smooth peaks and dips, are left out.", "A reflectance is a flat surface's at normal incidence, and the colour is that of its mirror reflection in daylight. They and ε are means over polarisations. The film is free-standing and has that mean ε, and the sunlight is AM1.5G. The sphere is far smaller than the wavelength, and a value for a range is a mean over photon energy.", "The lowest plasmon is taken as the first energy at which ε₁ rises through zero with an ε₂ under 2, or under 5 if that zero is sharp. The strongest peak of energy loss can lie far higher. Over 8 eV ε₁ often grazes zero, so the plasmon can be many eV wide, and another zero could have counted. Its energy hasn't been tested against measurement."], "structure": {"cell": {"a": 6.204, "b": 11.453, "c": 5.127}, "sites": [["Sr", "4c", 0, 0.3878, 0.25], ["Ni", "4a", 0, 0, 0], ["Zn", "4c", 0, 0.8096, 0.25], ["Zn", "8g", 0.2124, 0.1382, 0.25]], "relaxed_in": "r²SCAN", "starting_structure": "a calculated one from the Alexandria database"}, "values": {"unscreened_plasma_energy_of_free_electrons_eV": 3.97, "least_unscreened_plasma_energy_over_polarisations_eV": 3.33, "polarisation_of_plasmon_and_onset": "along b", "lowest_plasmon_eV": 12.29, "interband_onset_eV": null, "reflectance_percent": {"450 nm": 54, "550 nm": 56, "633 nm": 59, "650 nm": 60}, "permittivity_at_633_nm": {"ε1": -4.8, "ε2": 17}, "interband_ε2": {"0.5 eV": 64, "0.75 eV": 54, "1 eV": 37, "1.25 eV": 29, "1.5 eV": 20, "2 eV": 16, "3 eV": 12, "5 eV": 4.3}, "plasmonic_quality_−ε1/ε2_at_633_nm": 0.29, "colour_CIELAB": {"L*": 80, "a*": 1, "b*": 2, "C*": 2}, "sunlight_absorbed_by_an_opaque_piece_percent": 37, "daylight_through_a_10_nm_film_percent": 27, "width_of_hyperbolic_range_eV": 0.0, "absorption_of_a_small_sphere_in_water_um2_per_um3": {"400 to 700 nm": 18, "700 to 1350 nm": 5.2}, "mean_interband_ε2_from_800_to_2500_nm": 39}, "ground_state": {"method": "r²SCAN", "program": "dft", "energy_above_hull_meV_per_atom": 64, "magnetic_order": "none"}, "notes_on_the_results": {"notes": ["The free electrons' plasma energy is 3.97 eV (4.1 along a, 4.4 along b and 3.3 along c). The plasmon is given for light polarised along b, where the crystal conducts best. With the transitions between bands, the lowest plasmon lies at 12.29 eV, where that polarisation's ε₁ rises through zero and ε₂, with the free electrons' part, is 0.65.", "For light polarised along b, the ε₂ of the transitions between bands is already over 1 at 0.3 eV, the lowest energy that is looked at, so no onset is given. A clear window, in which it stays under 1 just above the plasmon, is looked for only where the plasmon lies under 5 eV.", "At 633 nm, by axis, ε is −4.5 + 11i along a, −12 + 15i along b and 1.7 + 24i along c. Depending on the polarisation, it reflects 54% along a, 68% along b and 55% along c, a contrast of 14 points.", "The absorption of a small sphere of it in water has no strong, clear peak between 0.5 and 5 eV, but rises to 125 μm² per μm³ by 5 eV. The sphere's plasmon needs ε₁ near −3.5 and a small ε₂.", "From 1.44 eV to 2.08 eV, ε₁ is negative for one polarisation and positive for another, and that is the widest of several such stretches. But to count as hyperbolic it has to be larger in size than ε₂ in both, and no such range is 0.05 eV wide. Within that stretch it comes nearest at 1.72 eV, where ε is −7.8 + 13i along a, −15 + 18i along b and 3.8 + 22i along c."]}, "run_times": {"this_property": ["r²SCAN single point with independent-particle optics (10 atoms, 336 k-points, 168-point k-mesh for the optics, 139 bands, k·p interpolation between the k-points): 2.2 min on 4 vCPUs (Intel Xeon)."]}}